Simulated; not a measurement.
{"formula": "Tl2TeO2F4", "space_group": "C2/m", "property": "effective masses", "method": {"name": "r²SCAN+rVV10 without spin–orbit coupling or phonons, as the bare bands' conductivity masses, averaged over each edge's carriers at 300 K", "program": "The DFT code and BoltzTraP2 26.3.1", "known_error": "In our tests against HSE06 with spin–orbit coupling, r²SCAN's mean masses were 8% off for the electrons of 12 semiconductors and 13% off for the holes of nine, which were mostly too light."}, "notes": ["A carrier's mass is the harmonic mean over directions.", "The distance to the next band is the least at one k-point, among the states within 0.1 eV of the edge.", "Spin–orbit coupling on its heavy atoms can change the masses markedly.", "Coordinates of k are in the reciprocal axes of the conventional cell.", "The remaining notes are on the crystal's structure and ground state.", "The gap in r²SCAN+rVV10 is typically 20 to 30% too narrow, by our tests."], "caution": "The crystal's structure or ground state is in some doubt; see the notes after the results.", "structure": {"cell": {"a": 10.564, "b": 5.757, "c": 4.824, "beta": 92.48}, "sites": [["Tl", "4i", 0.3134, 0, 0.6977], ["Te", "2a", 0, 0, 0], ["O", "4i", 0.1532, 0, 0.1863], ["F", "8j", 0.062, 0.2427, 0.7625]], "relaxed_in": "r²SCAN+rVV10", "starting_structure": "a calculated one, made by putting other elements into a structure from the Materials Project or the Crystallography Open Database and relaxing it with the learned potential PET-OMat"}, "values": {"electron_mass_mₑ": 0.94, "electron_masses_by_direction_mₑ": {"at 24° from the normal to the ab plane": 0.66, "along [10−1]": 0.74, "along b": 3.1}, "electron_density_of_states_mass_mₑ": 1.2, "effective_density_of_conduction_states_at_300_K_per_cm3": 3.1e+19, "conduction_bottom_at": "zone-boundary point k = (0, 0, 0.5)", "distance_to_the_next_conduction_band_eV": 2.2, "hole_mass_mₑ": 2.1, "hole_masses_by_direction_mₑ": {"along b": 0.89, "at 10° from the normal to the bc plane": 5.7, "at 10° from c": 8.1}, "hole_density_of_states_mass_mₑ": 4.9, "effective_density_of_valence_states_at_300_K_per_cm3": 2.7e+20, "valence_top_at": "zone-boundary point k = (0.5, 0.5, −0.5)", "distance_to_the_next_valence_band_eV": 0.07}, "ground_state": {"method": "r²SCAN+rVV10", "program": "dft", "energy_above_hull_meV_per_atom": 29, "magnetic_order": "none"}, "notes_on_the_results": {"notes": ["The remaining notes are on the crystal's structure and ground state.", "The crystal's strongest bonds, judged by their lengths, formed layers before its relaxation, and now form a three-dimensional network."]}, "run_times": {"this_property": ["r²SCAN+rVV10 single point with band energies, 5 runs (9 atoms, 72 k-points): from 7 s (bands at 105 k-points) to 21 s (bands at 297 k-points) on 16 vCPUs (Intel Xeon), summing to 58 s.", "BoltzTraP2, band interpolation and Boltzmann transport (9 atoms, 3 bands, 627 irreducible k-points): 9 s on 4 vCPUs (AMD EPYC).", "Together these used 16 vCPU-minutes."]}}